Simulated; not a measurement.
{"formula": "BaIn2P2", "space_group": "P2_1/m", "property": "a calculation that gave no result", "of": {"calculation": "a search for hops corrected by DFT", "settings": {"ion": "P", "by": "interstitial", "charge": 0, "directions": 3}}, "method": {"name": "a search for hops corrected by DFT, for the crystal as relaxed in r²SCAN+rVV10", "program": "UPET 0.3.1, and the DFT code"}, "caution": "The crystal's structure or ground state is in some doubt; see the notes after the results.", "structure": {"cell": {"a": 10.015, "b": 4.187, "c": 13.033, "beta": 95.31}, "sites": [["Ba", "2e", 0.0525, 0.25, 0.344], ["Ba", "2e", 0.66, 0.25, 0.9106], ["In", "2e", 0.0525, 0.25, 0.9041], ["In", "2e", 0.2724, 0.25, 0.7828], ["In", "2e", 0.4541, 0.25, 0.3365], ["In", "2e", 0.6872, 0.25, 0.467], ["P", "2e", 0.1079, 0.25, 0.1053], ["P", "2e", 0.1755, 0.25, 0.5888], ["P", "2e", 0.5773, 0.25, 0.1629], ["P", "2e", 0.7036, 0.25, 0.6669]], "relaxed_in": "r²SCAN+rVV10", "starting_structure": "a measured one from the Crystallography Open Database"}, "ground_state": {"method": "r²SCAN+rVV10", "program": "dft", "energy_above_hull_meV_per_atom": 0, "magnetic_order": "none"}, "notes_on_the_results": {"notes": ["No barrier is given for interstitial P in a neutral cell in all three directions, since DFT didn't settle the saddle in 10 steps from the learned potential's structure. The search ran in the learned potential PET-MAD, in a supercell of 60 atoms that repeats every 10.0 Å, with the crystal's lattice held. The supercell is neutral, but its interstitial may pass charge to the crystal's bands, and a real one may be charged. As the potential relaxes it in this supercell, without DFT, the interstitial can rest in several forms. Form A is at (0.75, 0.17, 0.15), with 2 In at 2.49 to 2.76 Å, 1 more In at 3.04 Å, 2 Ba at 3.20 to 3.73 Å and 1 P at 2.17 Å. Form B, which is 0.03 eV higher, is at (0.68, 0.02, 0.10), with 1 In at 2.46 Å, 2 Ba at 2.98 to 3.30 Å and 1 P at 2.13 Å. Form C, which is 0.10 eV higher, is at (0.15, 0.18, 0.71), with 2 In at 2.44 to 2.79 Å, 2 Ba at 2.98 to 3.16 Å and 1 P at 2.13 Å. Form D, which is 0.16 eV higher, is at (0.21, 0.25, 0.99), with 1 In at 2.47 Å, 2 Ba at 2.95 Å and 1 P at 2.14 Å. Form E, which is 0.17 eV higher, is at (0.53, 0.18, 0.05), with 3 Ba at 2.86 to 3.04 Å and 1 P at 2.11 Å. Form F, which is 0.30 eV higher, is a pair of P atoms 2.12 Å apart that share one P2 site. Form H, which is 0.41 eV higher, is a pair of P atoms 2.12 Å apart that share one P2 site. Form G is 0.31 eV higher. In r²SCAN+rVV10, form B is the lowest, and form D is 0.03 eV higher, form A is 0.08 eV higher, form C is 0.14 eV higher and form E is 0.28 eV higher. Energies are counted from the interstitial's lowest form, and the potential's values, in the same supercell, are in brackets. Those values, all of the potential's other figures below and the lengths of the hops come from structures that the potential relaxed and DFT didn't. The potential's figures are counted from its own lowest form, which it puts 0.03 eV below the one that is lowest in r²SCAN+rVV10. The interstitial's hops calculated in r²SCAN+rVV10 are one from form F to form H, in which 3 atoms move together, by 2.98, 1.26 and 0.97 Å, with its saddle at 0.92 eV (0.83); one from form A to form C, of 2.49 Å, at 1.68 eV (1.15). DFT's steps broke off before they had settled the saddle at 1.68 eV, so that energy is only the last step's, and is no result. The potential's own energies, on structures that it relaxed and DFT didn't, give 1.15 eV in this supercell. Taken as they stand, DFT's give a path in all three directions at 1.68 eV. That figure comes from a run that broke down, so it is no result. The path also needs 8 other kinds of hop, with lower saddles, which only the potential calculated. As the potential relaxes it, form A has equivalent places 0.7 Å apart, which the search counts as one. No saddle was sought for the step between them, so if the path needs that step, the barrier may be higher. For such a defect a potential can be much farther from DFT than for a simple ion in a salt. In the supercell the potential has 0.63 eV for the saddle that limits its own easiest path, and on the same structures, with no atom moved, a second potential, PET-OMat, has 0.55 eV.", "The remaining notes are on the crystal's structure and ground state.", "Learned potentials relaxed some other structures of this formula and put them higher, and DFT didn't calculate them, so one may still be lower.", "At its size, the gap in r²SCAN+rVV10 is typically 20 to 40% too narrow, by our tests, and can be under half the real one."]}, "run_times": {"this_calculation": ["The learned potential PET-MAD, relaxations and nudged elastic bands for an interstitial's hops, then single points of the smaller cell in PET-OMat (61 atoms, at least 31 paths, minima and saddles relaxed again with 241 atoms): 2.5 h on 16 vCPUs (Intel Xeon).", "The learned potential PET-MAD, finite-difference Hessian to precondition DFT's steps, 7 runs (61 atoms): 45 to 50 s each on 4 vCPUs (AMD EPYC), summing to 5.5 min.", "r²SCAN+rVV10 single point, 24 runs (61 atoms, 4 k-points, spin-polarised): 25 to 46 s each on 16 vCPUs, summing to 13 min.", "Together these used 44 vCPU-hours."]}}